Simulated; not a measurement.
{"material": "Cmcm Fe₃Al₂Si₄(021) on Im-3m Ta(100)", "family": "joints between two conductors", "design": {"substrate": "Ta", "film": "Fe3Al2Si4", "fit": 1}, "method": "One abrupt interface between two stoichiometric slabs in vacuum, at 0 K, with the film strained to the substrate. Each crystal was relaxed beforehand in r²SCAN+rVV10 in VASP. The learned potential PET-MAD ranked its faces and endings, and with D3 chose the arrangement, and but for a ferromagnet set the film's thinning and inner displacements and each slab's far face, which DFT holds as they are. r²SCAN+rVV10 in our DFT code (PAW, 480 eV, dipole correction) relaxed up to 6 Å on each side of the interface, and the same atoms of each slab alone, for up to three pairs of endings. The values are those of the pair with the highest work of separation less what its two cuts cost in the potential.", "check_against_measurements": {"summary": "The works were compared with published values for 30 pairs. The 6 pairs of solid elements, whose values rest on estimated surface energies, were 0.27 J/m² off (root mean square), but the 24 of a metal on a carbide, nitride or boride, mostly measured as liquid drops and then raised by 28% (the median by which the solid metals' calculated surface energies exceed their liquids' measured surface tensions), were 1.3 J/m² too high on average, and their differences hardly beat predicting none (1.15 against 1.26 J/m²). The work functions of 41 faces, nearly all of elements, were 0.31 eV off, and 0.11 eV too low on average. Works between other compounds, and the distance, are unchecked. About a fifth of the library was added after this comparison: most of its magnets, ordered alloys and semimetals, every crystal of over 24 atoms, and those with Pr, Nd or a noble gas.", "properties": {"work of separation": {"bar": "missed, with an error in a change of 1.18 J/m², against a bar of 0.45 and 1.44 for predicting no change", "least_change_taken_as_resolved": "1.45 J/m²"}, "contact potential": {"bar": "missed, with an error in a change of 0.41 eV, against a bar of 0.30 and 0.82 for predicting no change", "least_change_taken_as_resolved": "0.45 eV"}}}, "warnings": ["Nothing tests whether the two crystals would react, or whether this interface could be grown. Other faces, endings or oxygen contents can give very different values."], "caution": "Some of these results are doubtful; see the notes after them.", "substrate": {"formula": "Ta", "space_group": "Im-3m", "lattice_lengths_A": [3.294, 3.294, 3.294], "face": "(100)", "cells_in_the_ending": 1, "outer_planes_before_relaxing": "Ta, Ta at 1.6 Å", "bare_work_function_eV": 3.92}, "film": {"formula": "Fe3Al2Si4", "space_group": "Cmcm", "lattice_lengths_A": [3.621, 12.104, 9.961], "face": "(021)", "cells_in_the_ending": 1, "outer_planes_before_relaxing": "Si₂, Fe at 0.4 Å, Fe at 1.2 Å, FeSi₂ at 1.7 Å", "bare_work_function_eV": 4.92}, "fit": "2 cells of Fe₃Al₂Si₄(021) on 8 of Ta(100), with [100] along [02-1], in 86.8 Å² and 164 atoms; the film is strained by +3.0% and −0.2% in the plane and −1.0% along its normal", "values": {"work_of_separation_J_per_m2": 4.59, "shortest_distance_across_A": 2.4, "contact_potential_eV": 1.0}, "standard_errors": {}, "definitions": {"work_of_separation_J_per_m2": "The energy to part the interface into two relaxed slabs, with the film still strained.", "shortest_distance_across_A": "The shortest distance between an atom of the substrate and one of the film.", "contact_potential_eV": "The film's work function less the substrate's, on the bare faces that join."}, "search": ["the learned potential PET-MAD, with D3's dispersion, relaxed 30 placings of 3 pairs of endings, and has a work of separation of 4.92 J/m² for this one", "Fe₃Al₂Si₄ ends, before relaxing and in one cell of its face, in Si₂, Fe at 0.4 Å, Fe at 1.2 Å, FeSi₂ at 1.7 Å"], "other_endings": ["in the same DFT with Fe₃Al₂Si₄ ending in Fe, FeSi₂ at 0.4 Å, AlSi at 0.8 Å, Si at 1.6 Å, which ranks 0.44 J/m² behind: contact potential +0.71 eV and work of separation 4.19 J/m²", "in the same DFT with Fe₃Al₂Si₄ ending in FeAl, Si at 0.3 Å, Si at 1.0 Å, FeAl₂ at 1.6 Å, which ranks 0.56 J/m² behind: contact potential +0.45 eV and work of separation 4.03 J/m²"], "bonding": "shortest distance across 2.40 Å (Fe–Ta, the film's atom first); contacts within 1.17 times their covalent radii and 0.7 Å of both atoms' shortest: Fe–Ta 13.8 per nm² at 2.40–3.19 Å, Si–Ta 30.0 per nm² at 2.43–3.13 Å, Al–Ta 3.5 per nm² at 2.87–3.20 Å", "structure": {"cell_A": [[3.294, 6.588, 0.0], [-9.882, 6.588, 0.0], [0.0, 0.0, 40.32]], "symbols": "Ta Ta Ta Ta Ta Ta Ta Ta Ta Ta Ta Ta Ta Ta Ta Ta Ta Ta Ta Ta Ta Ta Ta Ta Ta Ta Ta Ta Ta Ta Ta Ta Ta Ta Ta Ta Ta Ta Ta Ta Ta Ta Ta Ta Ta Ta Ta Ta Ta Ta Ta Ta Ta Ta Ta Ta Fe Al Si Si Fe Al Al Fe Si Si Al Fe Si Si Fe Fe Si Si Fe Al Si Si Fe Al Al Fe Si Si Al Fe Si Si Fe Fe Si Si Fe Al Si Si Fe Al Al Fe Si Si Al Fe Si Si Fe Fe Si Si Fe Al Si Si Fe Al Al Fe Si Si Al Fe Si Si Fe Fe Si Si Fe Al Si Si Fe Al Al Fe Si Si Al Fe Si Si Fe Fe Si Si Fe Al Si Si Fe Al Al Fe Si Si Al Fe Si Si Fe Fe Si Si", "substrate_atoms": 56, "positions_from_the_learned_potential_A": [[-6.59, 6.59, 7.28], [-4.95, 8.23, 8.72], [-6.59, 6.59, 10.38], [-4.94, 8.24, 12.06], [-6.54, 6.57, 13.68], [-4.86, 8.18, 15.3], [-6.44, 6.49, 16.87], [-6.59, 9.88, 7.28], [-4.95, 11.53, 8.72], [-6.59, 9.88, 10.38], [-4.94, 11.53, 12.06], [-6.59, 9.89, 13.65], [-4.84, 11.55, 15.26], [-6.7, 10.01, 16.5], [-3.3, 3.29, 7.28], [-1.65, 4.94, 8.72], [-3.3, 3.29, 10.38], [-1.65, 4.94, 12.06], [-3.28, 3.3, 13.71], [-1.68, 4.91, 15.45], [-3.59, 3.48, 17.34], [-3.3, 6.59, 7.28], [-1.65, 8.23, 8.72], [-3.3, 6.59, 10.38], [-1.65, 8.24, 12.06], [-3.25, 6.56, 13.69], [-1.64, 8.24, 15.39], [-3.14, 6.52, 17.29], [-3.3, 9.88, 7.28], [-4.95, 4.94, 8.72], [-3.3, 9.88, 10.38], [-4.94, 4.94, 12.06], [-3.26, 9.84, 13.67], [-4.87, 4.9, 15.33], [-3.26, 9.67, 17.08], [3.29, 6.59, 7.28], [-8.24, 8.23, 8.72], [3.29, 6.59, 10.38], [-8.24, 8.24, 12.06], [-0.01, 0.04, 13.68], [-8.3, 8.18, 15.29], [-9.78, 6.68, 17.07], [-0.01, 3.29, 7.28], [1.64, 4.94, 8.72], [-0.0, 3.29, 10.38], [1.65, 4.94, 12.06], [-0.05, 3.3, 13.71], [1.52, 5.08, 15.22], [0.07, 3.23, 17.16], [-0.01, 6.59, 7.28], [-1.65, 1.64, 8.72], [-0.0, 6.59, 10.38], [-1.65, 1.65, 12.06], [-0.05, 6.64, 13.74], [-1.69, 1.73, 15.42], [-0.19, 6.64, 17.15], [-4.43, 7.77, 33.04], [-2.11, 6.64, 32.79], [-6.62, 6.75, 32.81], [-4.32, 5.66, 32.18], [-6.48, 8.72, 31.71], [-7.28, 11.14, 31.86], [0.18, 5.62, 31.67], [-2.31, 4.73, 31.28], [-4.53, 7.79, 30.82], [-2.04, 6.65, 30.11], [-6.87, 6.87, 30.11], [-4.41, 5.68, 29.82], [-7.78, 9.33, 29.96], [-0.62, 3.96, 29.86], [1.46, 5.01, 29.39], [-2.42, 4.81, 28.61], [-0.36, 5.86, 28.24], [-3.33, 7.18, 28.22], [-8.14, 7.43, 28.11], [-5.78, 6.31, 27.84], [1.06, 3.15, 27.85], [-6.4, 8.64, 27.12], [1.27, 5.09, 26.7], [-1.18, 4.21, 26.49], [-3.54, 5.29, 26.45], [-4.35, 7.7, 26.24], [-6.56, 10.75, 25.82], [-5.79, 6.35, 25.1], [1.04, 3.2, 25.08], [-6.49, 8.66, 24.79], [0.2, 5.63, 24.71], [-2.68, 6.93, 24.68], [-2.27, 4.68, 24.29], [-4.52, 7.8, 23.57], [-4.12, 5.56, 23.11], [-7.02, 6.86, 23.15], [-0.33, 3.81, 23.09], [-7.82, 9.27, 22.77], [-1.02, 6.15, 22.72], [1.4, 5.04, 22.16], [-2.45, 4.77, 21.59], [-3.17, 7.17, 21.41], [-5.6, 8.22, 21.39], [-8.06, 7.36, 21.12], [-0.45, 3.84, 20.79], [-8.03, 9.39, 20.08], [-1.09, 6.1, 19.79], [1.22, 5.02, 19.88], [-3.73, 5.25, 19.55], [-6.38, 6.66, 19.57], [-4.14, 7.59, 19.34], [-6.55, 10.61, 18.82], [-5.58, 8.52, 18.05], [1.65, 5.06, 17.76], [-6.08, 4.47, 33.04], [-3.76, 3.34, 32.79], [-4.97, 10.05, 32.81], [-2.67, 8.95, 32.18], [-8.13, 5.43, 31.71], [-8.92, 7.84, 31.86], [-1.47, 2.32, 31.67], [-0.66, 8.02, 31.28], [-6.17, 4.5, 30.82], [-3.69, 3.36, 30.11], [-5.22, 10.17, 30.11], [-2.76, 8.97, 29.82], [-6.13, 12.63, 29.96], [1.03, 7.25, 29.86], [-0.19, 1.71, 29.39], [-0.77, 8.11, 28.61], [-2.01, 2.57, 28.24], [-4.97, 3.89, 28.22], [-6.49, 10.73, 28.11], [-4.14, 9.61, 27.84], [2.71, 6.45, 27.85], [-4.75, 11.93, 27.12], [-0.38, 1.8, 26.7], [0.47, 7.5, 26.49], [-1.9, 8.59, 26.45], [-5.99, 4.41, 26.24], [-8.21, 7.45, 25.82], [-4.15, 9.64, 25.1], [2.69, 6.5, 25.08], [-4.85, 11.96, 24.79], [-1.45, 2.33, 24.71], [-4.33, 3.63, 24.68], [-0.62, 7.97, 24.29], [-6.17, 4.51, 23.54], [-2.47, 8.86, 23.13], [-5.34, 10.15, 23.15], [1.34, 7.14, 23.07], [-6.18, 12.58, 22.76], [-2.69, 2.84, 22.75], [-0.23, 1.73, 22.03], [-0.8, 8.1, 21.53], [-4.92, 3.85, 21.34], [-7.25, 5.05, 21.36], [-6.45, 10.69, 21.28], [1.22, 7.13, 20.73], [-6.35, 12.68, 19.88], [-2.68, 2.91, 19.98], [-0.25, 1.74, 19.7], [-1.96, 8.59, 19.33], [-4.53, 9.82, 19.78], [-5.96, 4.44, 19.18], [-7.9, 8.0, 18.31], [-4.73, 11.56, 18.02], [-1.78, 1.72, 18.04]], "relaxed_positions_A": [[-6.59, 6.59, 7.28], [-4.95, 8.23, 8.72], [-6.59, 6.59, 10.38], [-4.94, 8.24, 12.06], [-6.55, 6.58, 13.7], [-4.82, 8.16, 15.33], [-6.29, 6.4, 16.96], [-6.59, 9.88, 7.28], [-4.95, 11.53, 8.72], [-6.59, 9.88, 10.38], [-4.94, 11.53, 12.06], [-6.58, 9.87, 13.66], [-4.79, 11.57, 15.28], [-6.63, 10.04, 16.52], [-3.3, 3.29, 7.28], [-1.65, 4.94, 8.72], [-3.3, 3.29, 10.38], [-1.65, 4.94, 12.06], [-3.27, 3.29, 13.7], [-1.71, 4.93, 15.45], [-3.65, 3.6, 17.4], [-3.3, 6.59, 7.28], [-1.65, 8.23, 8.72], [-3.3, 6.59, 10.38], [-1.65, 8.24, 12.06], [-3.25, 6.57, 13.68], [-1.64, 8.24, 15.38], [-3.12, 6.57, 17.37], [-3.3, 9.88, 7.28], [-4.95, 4.94, 8.72], [-3.3, 9.88, 10.38], [-4.94, 4.94, 12.06], [-3.27, 9.84, 13.67], [-4.84, 4.86, 15.29], [-3.21, 9.68, 17.18], [3.29, 6.59, 7.28], [-8.24, 8.23, 8.72], [3.29, 6.59, 10.38], [-8.24, 8.24, 12.06], [0.01, 0.04, 13.69], [-8.25, 8.18, 15.28], [-9.81, 6.69, 17.04], [-0.01, 3.29, 7.28], [1.64, 4.94, 8.72], [-0.0, 3.29, 10.38], [1.65, 4.94, 12.06], [-0.04, 3.28, 13.7], [1.55, 5.03, 15.19], [0.08, 3.16, 17.23], [-0.01, 6.59, 7.28], [-1.65, 1.64, 8.72], [-0.0, 6.59, 10.38], [-1.65, 1.65, 12.06], [-0.03, 6.61, 13.73], [-1.71, 1.73, 15.41], [-0.22, 6.58, 17.12], [-4.47, 7.81, 33.14], [-2.15, 6.68, 32.89], [-6.66, 6.79, 32.91], [-4.36, 5.7, 32.27], [-6.52, 8.76, 31.81], [-7.32, 11.18, 31.96], [0.14, 5.66, 31.77], [-2.35, 4.77, 31.38], [-4.56, 7.83, 30.91], [-2.08, 6.69, 30.21], [-6.91, 6.91, 30.21], [-4.45, 5.72, 29.92], [-7.82, 9.37, 30.06], [-0.66, 4.0, 29.96], [1.42, 5.05, 29.49], [-2.46, 4.86, 28.71], [-0.4, 5.91, 28.34], [-3.36, 7.22, 28.32], [-8.18, 7.48, 28.2], [-5.82, 6.35, 27.94], [1.02, 3.19, 27.94], [-6.44, 8.68, 27.22], [1.23, 5.14, 26.8], [-1.22, 4.25, 26.59], [-3.58, 5.34, 26.55], [-4.39, 7.74, 26.34], [-6.6, 10.79, 25.92], [-5.83, 6.39, 25.2], [1.0, 3.24, 25.18], [-6.53, 8.7, 24.89], [0.16, 5.67, 24.81], [-2.72, 6.97, 24.78], [-2.31, 4.72, 24.39], [-4.55, 7.84, 23.65], [-4.14, 5.6, 23.22], [-7.03, 6.9, 23.22], [-0.34, 3.85, 23.12], [-7.86, 9.31, 22.84], [-1.02, 6.18, 22.81], [1.38, 5.08, 22.19], [-2.47, 4.82, 21.67], [-3.2, 7.21, 21.49], [-5.65, 8.27, 21.47], [-8.12, 7.39, 21.16], [-0.46, 3.9, 20.82], [-8.07, 9.41, 20.1], [-1.11, 6.2, 19.83], [1.24, 5.09, 19.89], [-3.78, 5.3, 19.63], [-6.36, 6.64, 19.67], [-4.17, 7.62, 19.38], [-6.58, 10.61, 18.85], [-5.66, 8.52, 18.14], [1.63, 5.03, 17.75], [-6.12, 4.51, 33.14], [-3.79, 3.38, 32.89], [-5.01, 10.09, 32.91], [-2.71, 9.0, 32.27], [-8.17, 5.47, 31.81], [-8.96, 7.89, 31.96], [-1.51, 2.36, 31.77], [-0.7, 8.06, 31.38], [-6.21, 4.54, 30.91], [-3.73, 3.4, 30.21], [-5.26, 10.21, 30.21], [-2.8, 9.02, 29.92], [-6.17, 12.67, 30.06], [0.99, 7.29, 29.96], [-0.23, 1.75, 29.49], [-0.81, 8.15, 28.71], [-2.05, 2.61, 28.34], [-5.01, 3.93, 28.32], [-6.53, 10.77, 28.2], [-4.18, 9.65, 27.94], [2.67, 6.49, 27.94], [-4.79, 11.98, 27.22], [-0.42, 1.84, 26.8], [0.43, 7.54, 26.59], [-1.94, 8.63, 26.55], [-6.03, 4.45, 26.34], [-8.25, 7.5, 25.92], [-4.19, 9.69, 25.2], [2.65, 6.54, 25.18], [-4.88, 12.0, 24.89], [-1.49, 2.37, 24.81], [-4.37, 3.68, 24.78], [-0.66, 8.02, 24.39], [-6.19, 4.56, 23.63], [-2.5, 8.9, 23.23], [-5.38, 10.2, 23.23], [1.32, 7.18, 23.12], [-6.21, 12.63, 22.84], [-2.7, 2.89, 22.84], [-0.26, 1.78, 22.07], [-0.83, 8.14, 21.63], [-4.94, 3.93, 21.46], [-7.32, 5.06, 21.45], [-6.48, 10.73, 21.3], [1.18, 7.17, 20.81], [-6.36, 12.72, 19.89], [-2.73, 2.96, 20.05], [-0.32, 1.79, 19.72], [-2.08, 8.7, 19.55], [-4.59, 9.86, 19.81], [-6.0, 4.43, 19.27], [-7.97, 7.87, 18.42], [-4.76, 11.63, 18.06], [-1.89, 1.71, 18.07]], "largest_force_eV_per_A": 0.057}, "notes_on_the_results": {"known_limit": "The crystals have begun to react or mix, which the values include, where atoms have lost at least half of their shortest bonds to their own crystal and are bonded to the other: 1 Si of Fe₃Al₂Si₄ (from Fe to Ta). Where a line on other endings gives only their values, their warnings weren't printed. Such an ending may have a field, charge in its bands, next to no gap or rearranged atoms, as about half of those in a test of junctions did.", "warnings": ["The interface has rearranged, moving an atom of Si in Fe₃Al₂Si₄ by 2.0 Å. The work includes that, and another search could end elsewhere."]}, "run_times": ["structure search with the learned potential PET-MAD and D3 (164 atoms): 465 s on 16 vCPUs (AMD EPYC).", "r²SCAN+rVV10 relaxation of a slab in our DFT code, 7 runs (56 to 164 atoms): 22 to 1,318 s each on 16 vCPUs (AMD EPYC, Intel Xeon).", "r²SCAN+rVV10 single point of a slab in our DFT code, 7 runs (56 to 164 atoms): 29 to 484 s each on 16 vCPUs (AMD EPYC, Intel Xeon)."]}